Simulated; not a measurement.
{"formula": "K3NaSn3Se8", "space_group": "P4/nbm", "property": "relaxed structure and ground state", "method": {"name": "r²SCAN", "program": "VASP 6.6.1", "in_general": "The crystal is relaxed with density functional theory in VASP, a plane-wave PAW code, using r²SCAN, a meta-GGA functional, with spin. DFT starts from a learned potential's guess (PET-MAD or PET-OMat) where that lies near the starting structure, and from the starting structure too where the guess goes far. A few collinear magnetic orders are tried wherever a moment survives, and the relaxation keeps the starting symmetry unless such an order lowers it. All this is at 0 K, for perfectly ordered crystals, without zero-point energy, spin–orbit coupling, a Hubbard U or long-range dispersion forces. VASP gives the energies, forces and stresses, and our own optimiser moves the atoms and the cell, with the stress corrected for the finite cutoff."}, "values": {"volume_Å3_per_atom": 31.13, "density_g_per_cm3": 4.01, "formation_energy_eV_per_atom": -0.925, "cohesive_energy_eV_per_atom": 3.16, "band_gap_eV": 1.9, "least_direct_gap_eV": 1.9, "magnetic_order": "none"}, "structure": {"origin_choice": 2, "cell": {"a": 8.23, "c": 13.789}, "sites": [["K", "2a", 0.25, 0.25, 0], ["K", "4g", 0.25, 0.25, 0.2763], ["Na", "2c", 0.75, 0.25, 0], ["Sn", "2d", 0.75, 0.25, 0.5], ["Sn", "4h", 0.75, 0.25, 0.2448], ["Se", "8m", 0.07, 0.93, 0.1461], ["Se", "8m", 0.0865, 0.9135, 0.6232]], "relaxed_in": "r²SCAN", "starting_structure": "a measured one from the Crystallography Open Database", "before_relaxation": {"space_group": "P4/nbm", "origin_choice": 2, "cell": {"a": 8.121, "c": 13.672}, "sites": [["K", "2a", 0.25, 0.25, 0], ["K", "4g", 0.25, 0.25, 0.2773], ["Na", "2c", 0.75, 0.25, 0], ["Sn", "2d", 0.75, 0.25, 0.5], ["Sn", "4h", 0.75, 0.25, 0.2458], ["Se", "8m", 0.0689, 0.9311, 0.1473], ["Se", "8m", 0.0858, 0.9142, 0.622]]}}, "measured": ["Measured at an unlisted temperature: a = 8.121 Å and c = 13.672 Å (Chen et al., Acta Crystallographica C, 2000; COD 2011406). The relaxed volume is 3.6% larger. In the measured cell, the relaxed fractional coordinates put every atom within 0.03 Å of its measured place."], "notes_on_the_results": {"notes": ["Relaxed K₃NaSn₃Se₈: space group P4/nbm, 30 atoms in the primitive cell, 31.13 Å³ per atom, 4.01 g/cm³", "Neighbours: K1 has 8 Se at 3.63 Å. K2 has 8 Se (4 at 3.38 and 4 at 3.52 Å). Na has 4 Se at 2.91 Å [NaSe₄ tetrahedron, angles 92 to 119°]. Sn1 and Sn2 have 4 Se at 2.50 to 2.63 Å [SnSe₄ tetrahedron, angles 93 to 116°]. Se1 has 1 Sn at 2.50 Å, 1 Na at 2.91 Å and 4 K (2 at 3.52 and 2 at 3.63 Å). Se2 has 2 Sn at 2.55 and 2.63 Å (85° apart) and 2 K at 3.38 Å. The shortest Na–Sn distance is 3.38 Å, Sn–Sn 3.52 Å and K–K 3.81 Å.", "Formation energy: −0.925 eV per atom, from bcc K (space group Im-3m), bcc Na (space group Im-3m), grey Sn (space group Fd-3m) and trigonal Se (space group P3_121).", "Magnetism: no moments survive from a start with parallel spins.", "Band gap (r²SCAN): 1.90 eV, direct, at Γ."]}, "run_times": {"this_calculation": ["The learned potential PET-MAD, first guess at the structure, which DFT may not use (30 atoms): 18 s on 4 vCPUs (AMD EPYC).", "VASP, r²SCAN single point, 2 runs (30 atoms): 10 min (8 k-points, spin-polarised, light settings) and 15 min (36 k-points) on 16 vCPUs (AMD EPYC).", "The learned potential PET-OMat, finite-difference Hessian to precondition DFT's relaxation (30 atoms): 10 s on 4 vCPUs (AMD EPYC).", "VASP, r²SCAN relaxation (30 atoms, 8 k-points, 3 steps): 18 min on 16 vCPUs (AMD EPYC).", "VASP, r²SCAN single point with band energies (30 atoms, 18 k-points, bands at 69 k-points): 77 min on 16 vCPUs (AMD EPYC).", "Together these used 32 vCPU-hours."]}}